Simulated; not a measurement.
{"formula": "RbNa2TmF6", "space_group": "R3", "property": "point defect", "of": {"defect": "Mn on Tm's site"}, "method": {"name": "r²SCAN supercell at one k-point, searched from several starting structures in PBEsol, corrected for its size, and set against HSE06's band edges", "program": "VASP 6.6.1, with our DFT code for the band edges and the permittivity, and pydefect 0.10.1 for the correction", "known_error": "Twenty-nine levels of Ti to Cu, nearly all in tetrahedral semiconductors, were 0.2 eV from measured ones on average, but both in gaps of over 3.5 eV were 0.8 too high; formation energies were 0.5 eV off for Schottky and Frenkel pairs, nearly all in halides, and a like calculation of neutral oxygen vacancies was 0.8 eV off."}, "notes": ["Charges from +4 to −2 were calculated, in a supercell of 60 atoms whose images lie 10.5 Å apart. There, at one mean-value k-point, away from Γ, VASP relaxed 42 defect structures with PBEsol, and then, with r²SCAN, the best at each charge that the defect held. A relaxation stops, often at its first step in the second functional, once it is predicted to gain under 4 meV more in the first or 8 meV in the second, and that gain is counted. One that runs out of steps may have up to 50 meV left. The size correction (after Kumagai and Oba) uses a static permittivity of 4.9 to 5.9 by axis.", "Only the nearest neighbours are listed, so longer bonds may be left out.", "The remaining notes are on the crystal's structure and ground state.", "Tm is calculated as trivalent, with its 4f electrons held in the core, so their moment and levels are left out. Its PAW file is pslibrary's, regenerated with an added f projector that was set by agreement with VASP.", "Tm's empty 4f level may really lie below the conduction band, and narrow the gap.", "The gap in r²SCAN is usually too narrow, unless a real 4f level lies inside it."], "caution": "Some of these results are doubtful; see the notes after them.", "structure": {"cell": {"a": 5.939, "c": 15.835}, "sites": [["Rb", "3a", 0, 0, 0], ["Na", "3a", 0, 0, 0.2176], ["Na", "3a", 0, 0, 0.7309], ["Tm", "3a", 0, 0, 0.5267], ["F", "9b", 0.0112, 0.3436, 0.1335], ["F", "9b", 0.1182, 0.7482, 0.2845]], "relaxed_in": "r²SCAN", "starting_structure": "a calculated one from the Alexandria database"}, "values": {"stable_charges": null, "transition_levels": null, "formation_energy_with_fermi_level_at_valence_band_top_eV": null, "formation_energy_with_fermi_level_in_mid_gap_eV": null}, "ground_state": {"method": "r²SCAN", "program": "our DFT code", "energy_above_hull_meV_per_atom": 58, "magnetic_order_without_4f_moments": "none"}, "notes_on_the_results": {"notes": ["The band edges are HSE06's, by our DFT code, 8.5 eV apart. Aligned by the mean electrostatic potential, HSE06's valence-band top lies 1.05 eV below r²SCAN's, and its conduction-band bottom 0.28 eV above r²SCAN's, whose gap is 7.19 eV with the supercell's settings. The 4f electrons of Tm are held in the core, so any band edge, level or trapping that they would bring is left out. Unless it is said below, a deep level stays put while those edges move, so its depth changes by that edge's shift.", "The defect's levels aren't settled, since at a charge of +4 and 0 a run didn't finish or didn't settle.", "The study goes on without counting those runs of the defect, so none of the numbers below is settled. That leaves no calculated state at a charge of +4, though one there may be stable. It may lie far lower, so any formation energy below may be far too high, and any charge beyond those that were calculated is a guess. As the Fermi level rises through the gap, the defect's charge goes from +1 to 0, then −1. (+1/0) lies 3.82 eV above the valence-band top and 4.71 eV below the conduction-band bottom. (0/−1) lies 5.25 eV above the valence-band top and 3.27 eV below the conduction-band bottom.", "At a charge of +1, with three unpaired electrons and 95% of the atoms' spin on one Mn, it has 6 F at 1.82 Å, where Tm had 6 F at 2.14 Å. At a charge of 0, with four unpaired electrons and 96% of the atoms' spin on one Mn, it has 6 F at 1.88 to 2.13 Å, where Tm had 6 F at 2.14 Å. At a charge of −1, with five unpaired electrons and 96% of the atoms' spin on one Mn, it has 5 F at 2.04 to 2.11 Å, where Tm had 6 F at 2.14 Å (of which 1 F is now 4.00 Å away), and lies 0.4 Å off the site, and one F atom has moved 1.6 Å away from the defect's site.", "Formation energy, not settled: 0.40 eV with the Fermi level in mid-gap (−3.41 eV at the valence-band top and −2.87 eV at the conduction-band bottom), under the conditions of growth that favour the defect most, with chemical potentials, counted from the elements at 0 K, of −4.79 eV for Mn and −10.72 eV for Tm, in equilibrium with solid Rb₂NaTmF₆ (structure by analogy) and solid Rb₂NaMnF₆ from the Materials Project. Where the energy is below zero, the defect would form until it had moved the Fermi level. These energies put the crystal 58 meV per atom above its competing phases of other formulas, so it is taken as level with them, which narrows the chemical potentials' range or fixes them.", "At a charge of +1 the defect can capture an electron from the conduction-band bottom, which frees 4.71 eV. Its luminescence isn't settled, since its levels aren't, so these numbers are only for information. The atoms then move, by 3.9 amu^½ Å in mass-weighted distance, and give 2.21 eV to phonons, so the emission peaks at 2.50 eV. Of that relaxation, 0.65 eV is the correction for the cell's size, mostly for the ions' polarisation beyond it. The motion and its forces are only those within the cell. By the forces that set off that motion, the phonons' mean energy is 66 meV, and so the Huang–Rhys factor is 34. That makes the band 0.90 eV wide at half its height in the cold, and 0.97 eV at 300 K. The two states' parabolas cross 0.70 eV up, which is the classical barrier to capture without light. Any error in HSE06's gap passes into these energies.", "At a charge of +4, +2, 0 and −2 at least one starting structure didn't settle, or rearranged the whole cell, and is left out. Where Mn has a partly filled d or f shell, its levels are less sure, since r²SCAN misplaces such a shell."]}, "run_times": {"this_property": ["Our DFT code, r²SCAN single point (10 atoms, 4×4×4 k-mesh): 9 s on 4 vCPUs (Intel Xeon).", "Our DFT code, HSE06 single point with band energies (10 atoms, 50 k-points, bands at 1 k-point): 34 s on 16 vCPUs (Intel Xeon).", "Our DFT code, r²SCAN single point with band energies (10 atoms, 5×5×5 k-mesh, bands at 4 k-points): 14 s on 4 vCPUs (Intel Xeon).", "Our DFT code, r²SCAN DFPT Γ-point phonons, permittivity and Born charges with their ground state (10 atoms, 4×4×4 k-mesh): 2.7 min on 16 vCPUs (Intel Xeon).", "pydefect, finite-size charge corrections, 34 runs: 2 to 4 s each on 4 vCPUs (Intel Xeon), summing to 81 s.", "Its runs, timed or not, include those on the perfect crystal, and any on an element, but not those behind its hull of competing phases."]}}